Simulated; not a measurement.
{"conductor": "W (bcc)", "boundary": "Σ5 (310)[001] symmetric tilt boundary", "disorientation_deg": 36.9, "guest": "P", "series": ["The resistance that guests add to the Σ5 (310)[001] symmetric tilt boundary of W (bcc)", "The resistance that P adds to conductors' grain boundaries"], "method": "Landauer transmission at zero bias between two semi-infinite perfect crystals, from plane-wave PAW DFT in our DFT code, in r²SCAN, PBEsol, LAK (the meta-GGA of Lebeda, Aschebrock and Kümmel) and PBEsol+SOC (with spin–orbit coupling), all on one structure. The junction's potential comes from a slab of 50 atoms, with about 15 Å or more of each crystal, k-points that span 38 Å or more, a Gaussian smearing of 0.1 eV and no search for lower electronic states. Each crystal's potential comes from a bulk run of its own. The plane waves fade out smoothly around 330 eV in r²SCAN, 330 eV in PBEsol, 570 eV in LAK and 330 eV in PBEsol+SOC. The conductance per area, G, is averaged over the electrons' energies at 300 K, with the atoms at rest, and is summed over 2,182 inequivalent k-points in r²SCAN, which the program refined. With G₁ and G₂ the perfect crystals' ballistic conductances, the specific resistance is 1/G − (1/G₁ + 1/G₂)/2, a formula that takes the arriving electrons' directions to be randomised. 1 fΩ m² is 10⁻¹⁵ Ω m². Those sizes and methods are of the cell with 6.3 guests per nm². The clean boundary has the same cutoffs, in its own repeat.", "structure_found_by": "The clean boundary is flat, ordered and at 0 K. 2,115 trials on interatomic potentials, ranked by the learned potential PET-MAD, proposed its forms. r²SCAN relaxed the best in a periodic bicrystal, whose boundaries are about 13 Å apart, and this is the lowest that ended soundly, or the simplest that ties with it. It was then set between two perfect crystals at r²SCAN's lattice, which were held at the offset of that bicrystal's grains, and r²SCAN relaxed the 19 Å between them again, in a slab with about 7 Å or more of each. At 1.26 guests per nm², a learned potential proposed the guest's sites, r²SCAN relaxed 6 of them, and the lowest sound one was taken. Each denser cell starts from that site in a smaller repeat, with no new search, so it needn't be the lowest form at its coverage, and whether it would form wasn't calculated. Every cell was relaxed as a bicrystal with guests at one of its two boundaries, whose grains could part and slide, and then between perfect crystals as the clean one was. The guests are an ordered array, and not a random one. The dilute guest had no moment over 0.1 μB, so no cell has spin.", "tests": "On 15 ordered grain boundaries in 11 conductors, 25 Å of each crystal in the slab changed the resistance by at most 0.5%. Relaxing a region about 10 Å thicker around each of those boundaries changed its resistance by at most 2%. As a second code, SIESTA with TBtrans repeated 200 of our smaller ordered boundaries in PBEsol, on the same structures and by the same formula. Of those, 95 had a guest, and 183 were drawn at random. It gave no result on 2 more. Our DFT code's whole resistance differed from SIESTA's by a median 1.3%, and by at most 20%. In seven null tests, in which the guest was the host's own atom in a shaken supercell, the resistance came within 1.5% of the clean boundary's, and our margin for a real change is twice that. Without the refined run, what the guests add in the main method moved by a median 0.2% of the clean boundary's resistance, and by at most 3%, in 51 cells of 19 cases. A null test at copper's coherent twin was then 3.6% off, so without that run the margin is 7% at a boundary that reflects under a tenth.", "lab_check": "We found no usable measurement of what a known amount of an impurity adds to a boundary's resistance. On elemental metals' clean boundaries this method missed its lab check, as in earlier studies, since real polycrystals resisted up to several times as much.", "the_dilute_site": {"about": "In r²SCAN, PBEsol and RPBE, on r²SCAN's structures, scaled to each method's lattice, at a fixed length and at 0 K. A negative energy favours the boundary over the guest's lowest site in the bulk. In 20 tests, twice the area moved such an energy by about 0.04 eV on average (3 to 6% of the mean size), and by 0.2 eV at most. The lab check above isn't of these energies.", "sort": "an added atom", "distance_from_the_boundary's_plane_A": 0.0, "segregation_energy_eV": {"r²SCAN": -2.84, "PBEsol": -2.54, "RPBE": -2.57}}, "by_coverage": [{"guests_per_nm2": 1.26, "guests'_spacing_along_their_rows_and_between_those_A": [9.4, 8.5], "doubts": ["Some of these results are doubtful; see the notes after them."], "results": {"r²SCAN": {"specific_resistance_fOhm_m2": 1.18, "conductance_per_fOhm_m2": 0.4292, "perfect_crystal's_ballistic_conductance_per_fOhm_m2": 0.87, "percent_of_channels_reflected": 50.7, "program's_estimate_of_the_k_sum's_error_in_the_conductance_percent": 0.7}, "PBEsol": {"specific_resistance_fOhm_m2": 1.07, "conductance_per_fOhm_m2": 0.4716, "perfect_crystal's_ballistic_conductance_per_fOhm_m2": 0.952, "percent_of_channels_reflected": 50.4, "program's_estimate_of_the_k_sum's_error_in_the_conductance_percent": 0.7}, "LAK": {"specific_resistance_fOhm_m2": 1.39, "conductance_per_fOhm_m2": 0.3706, "perfect_crystal's_ballistic_conductance_per_fOhm_m2": 0.765, "percent_of_channels_reflected": 51.6, "program's_estimate_of_the_k_sum's_error_in_the_conductance_percent": 0.8}, "PBEsol+SOC": {"specific_resistance_fOhm_m2": 1.28, "conductance_per_fOhm_m2": 0.3976, "perfect_crystal's_ballistic_conductance_per_fOhm_m2": 0.806, "percent_of_channels_reflected": 50.7, "program's_estimate_of_the_k_sum's_error_in_the_conductance_percent": 0.8}}, "clean_boundary's_specific_resistance_fOhm_m2": {"r²SCAN": 1.13, "PBEsol": 1.03, "LAK": 1.28, "PBEsol+SOC": 1.24}, "added_resistance_fOhm_m2": {"r²SCAN": 0.05, "PBEsol": 0.04, "LAK": 0.11, "PBEsol+SOC": 0.04}, "added_as_percent_of_the_clean": {"r²SCAN": 4, "PBEsol": 4, "LAK": 8, "PBEsol+SOC": 3}, "agreement": "The change is within our margin of 3% in some of the methods.", "in_r²SCAN": {"guest's_neighbours_within_1.25_times_its_shortest_bonds_A": {"W": [2.37, 2.37, 2.44, 2.44, 2.48, 2.48, 2.49, 2.49]}, "widening_over_the_clean_boundary_A": 0.1, "grains'_slide_from_the_start_A": 0.17, "largest_change_in_a_distance_under_3.5_A_from_the_start_A": 0.06, "guest's_Bader_charge_e": -1.39}, "notes_on_the_results": {"doubts": ["In r²SCAN and PBEsol and LAK and PBEsol+SOC this cell or the clean one lacks the second, refined self-consistent run, so their difference is less sure."]}}, {"guests_per_nm2": 3.15, "guests'_spacing_along_their_rows_and_between_those_A": [5.3, 6.0], "doubts": ["Some of these results are doubtful; see the notes after them."], "results": {"r²SCAN": {"specific_resistance_fOhm_m2": 1.17, "conductance_per_fOhm_m2": 0.431, "perfect_crystal's_ballistic_conductance_per_fOhm_m2": 0.87, "percent_of_channels_reflected": 50.5, "program's_estimate_of_the_k_sum's_error_in_the_conductance_percent": 0.7}, "PBEsol": {"specific_resistance_fOhm_m2": 1.08, "conductance_per_fOhm_m2": 0.4683, "perfect_crystal's_ballistic_conductance_per_fOhm_m2": 0.952, "percent_of_channels_reflected": 50.8, "program's_estimate_of_the_k_sum's_error_in_the_conductance_percent": 0.7}, "LAK": {"specific_resistance_fOhm_m2": 1.31, "conductance_per_fOhm_m2": 0.3822, "perfect_crystal's_ballistic_conductance_per_fOhm_m2": 0.765, "percent_of_channels_reflected": 50.0, "program's_estimate_of_the_k_sum's_error_in_the_conductance_percent": 0.6}, "PBEsol+SOC": {"specific_resistance_fOhm_m2": 1.33, "conductance_per_fOhm_m2": 0.3891, "perfect_crystal's_ballistic_conductance_per_fOhm_m2": 0.807, "percent_of_channels_reflected": 51.8, "program's_estimate_of_the_k_sum's_error_in_the_conductance_percent": 0.7}}, "clean_boundary's_specific_resistance_fOhm_m2": {"r²SCAN": 1.13, "PBEsol": 1.03, "LAK": 1.28, "PBEsol+SOC": 1.24}, "added_resistance_fOhm_m2": {"r²SCAN": 0.04, "PBEsol": 0.06, "LAK": 0.02, "PBEsol+SOC": 0.09}, "added_as_percent_of_the_clean": {"r²SCAN": 3, "PBEsol": 6, "LAK": 2, "PBEsol+SOC": 7}, "agreement": "The change is within our margin of 3% in some of the methods.", "in_r²SCAN": {"guest's_neighbours_within_1.25_times_its_shortest_bonds_A": {"W": [2.42, 2.42, 2.43, 2.43, 2.44, 2.47, 2.47, 2.51]}, "widening_over_the_clean_boundary_A": 0.24, "grains'_slide_from_the_start_A": 0.62, "largest_change_in_a_distance_under_3.5_A_from_the_start_A": 0.24, "guest's_Bader_charge_e": -1.42}, "notes_on_the_results": {"doubts": ["From its start at the searched site the grains slid by 0.6 Å, and neighbours' distances changed by up to 0.2 Å. So the boundary has changed its form, and the added resistance includes that.", "In r²SCAN and PBEsol and LAK and PBEsol+SOC this cell or the clean one lacks the second, refined self-consistent run, so their difference is less sure."]}}, {"guests_per_nm2": 6.3, "guests'_spacing_along_their_rows_and_between_those_A": [3.2, 5.0], "doubts": ["Some of these results are doubtful; see the notes after them."], "results": {"r²SCAN": {"specific_resistance_fOhm_m2": 1.6, "conductance_per_fOhm_m2": 0.3642, "perfect_crystal's_ballistic_conductance_per_fOhm_m2": 0.87, "percent_of_channels_reflected": 58.1, "program's_estimate_of_the_k_sum's_error_in_the_conductance_percent": 0.7}, "PBEsol": {"specific_resistance_fOhm_m2": 1.44, "conductance_per_fOhm_m2": 0.4017, "perfect_crystal's_ballistic_conductance_per_fOhm_m2": 0.951, "percent_of_channels_reflected": 57.7, "program's_estimate_of_the_k_sum's_error_in_the_conductance_percent": 0.7}, "LAK": {"specific_resistance_fOhm_m2": 1.74, "conductance_per_fOhm_m2": 0.3281, "perfect_crystal's_ballistic_conductance_per_fOhm_m2": 0.766, "percent_of_channels_reflected": 57.2, "program's_estimate_of_the_k_sum's_error_in_the_conductance_percent": 0.7}, "PBEsol+SOC": {"specific_resistance_fOhm_m2": 1.73, "conductance_per_fOhm_m2": 0.3368, "perfect_crystal's_ballistic_conductance_per_fOhm_m2": 0.806, "percent_of_channels_reflected": 58.2, "program's_estimate_of_the_k_sum's_error_in_the_conductance_percent": 0.7}}, "clean_boundary's_specific_resistance_fOhm_m2": {"r²SCAN": 1.13, "PBEsol": 1.03, "LAK": 1.28, "PBEsol+SOC": 1.24}, "added_resistance_fOhm_m2": {"r²SCAN": 0.46, "PBEsol": 0.41, "LAK": 0.46, "PBEsol+SOC": 0.49}, "added_as_percent_of_the_clean": {"r²SCAN": 41, "PBEsol": 40, "LAK": 36, "PBEsol+SOC": 39}, "agreement": "All 4 methods with a value have it raise the resistance, by 36% to 41%.", "in_r²SCAN": {"guest's_neighbours_within_1.25_times_its_shortest_bonds_A": {"W": [2.42, 2.42, 2.42, 2.42, 2.48, 2.48, 2.57, 2.57]}, "widening_over_the_clean_boundary_A": 0.42, "grains'_slide_from_the_start_A": 0.61, "largest_change_in_a_distance_under_3.5_A_from_the_start_A": 0.32, "guest's_Bader_charge_e": -1.25}, "notes_on_the_results": {"doubts": ["From its start at the searched site the grains slid by 0.6 Å, and neighbours' distances changed by up to 0.3 Å. So the boundary has changed its form, and the added resistance includes that.", "In r²SCAN and PBEsol and LAK and PBEsol+SOC this cell or the clean one lacks the second, refined self-consistent run, so their difference is less sure."]}}], "the_boundary": {"about": "In r²SCAN, for the clean boundary in the periodic bicrystal. A bond joins atoms within 3.83 Å. An atom is disturbed if its neighbours lie, as a root mean square, over a tenth of the shortest bond from their places in either grain.", "lattice_constants_A": [3.169, 3.169, 3.169], "energy_J_m2": 2.387, "excess_volume_A3_per_A2": 0.31, "repeat's_area_A2": 15.9, "the_boundary's_plane_is": "no mirror or glide plane", "disturbed_atoms_per_nm2": 31.5, "net_bonds_missing_per_nm2": 12.6, "shortest_distances_A": {"bicrystal": {"W–W": 2.57}, "bulk": {"W–W": 2.74}}}, "structure_at_6.3_guests_per_nm2": {"guest's_place_among_the_atoms_between_counted_from_0": 10, "repeat_in_the_plane_A": [[3.169, 0.0, 0.0], [1.5845, 5.0106, 0.0]], "lower_crystal": {"fills_the_heights_below_A": 3.666, "vectors_A": [[3.169, 0.0, 0.0], [-1.5845, 5.0106, 0.0], [-1.5845, 2.0042, 1.0021]], "atoms_A": [["W", 1.893, 1.502, 6.171]]}, "atoms_between_A": [["W", 3.477, 2.503, 4.164], ["W", 1.892, 4.506, 5.17], ["W", 1.892, 1.498, 6.171], ["W", 3.477, 3.501, 7.179], ["W", 0.308, 0.493, 8.17], ["W", 1.892, 2.487, 9.177], ["W", 3.476, 4.509, 10.169], ["W", 3.476, 1.435, 11.175], ["W", 1.892, 3.539, 12.115], ["W", 1.892, 0.5, 13.545], ["P", 3.476, 2.408, 13.556], ["W", 1.891, 3.548, 14.993], ["W", 3.475, 1.441, 15.933], ["W", 3.475, 4.516, 16.938], ["W", 1.891, 2.494, 17.931], ["W", 0.306, 0.5, 18.937], ["W", 3.475, 3.508, 19.928], ["W", 1.89, 1.505, 20.936], ["W", 1.89, 4.513, 21.938], ["W", 3.475, 2.51, 22.943]], "upper_crystal": {"fills_the_heights_above_A": 23.441, "vectors_A": [[-3.169, 0.0, 0.0], [1.5845, -5.0106, 0.0], [1.5845, -2.0042, 1.0021]], "atoms_A": [["W", 3.475, 3.513, 19.934]]}}, "run_times": ["r²SCAN relaxation between two leads, in our DFT code, 2 runs (33 to 34 atoms): 33 to 68 s each on 16 vCPUs (AMD EPYC, Intel Xeon).", "r²SCAN relaxation of a bicrystal and its third vector, in our DFT code, 2 runs (130 to 131 atoms): 16 to 18 s each on one H100.", "r²SCAN relaxation between two leads, in our DFT code, 2 runs (67 to 166 atoms): 11 to 20 s each on one H100.", "r²SCAN transmission in our DFT code, 2 runs (99 to 246 atoms): 143 to 409 s each on one H100.", "PBEsol transmission in our DFT code, 2 runs (99 to 246 atoms): 152 to 496 s each on one H100.", "LAK transmission in our DFT code, 2 runs (99 to 246 atoms): 184 to 543 s each on one H100.", "PBEsol+SOC transmission in our DFT code, 4 runs (49 to 246 atoms): 241 to 2,594 s each on one H100.", "r²SCAN transmission in our DFT code, 2 runs (49 to 50 atoms): 1,733 to 1,776 s each on 16 vCPUs (AMD EPYC 9755, Intel Xeon).", "PBEsol transmission in our DFT code, 2 runs (49 to 50 atoms): 794 to 2,254 s each on 16 vCPUs (AMD EPYC, Intel Xeon).", "LAK transmission in our DFT code, 2 runs (49 to 50 atoms): 2,109 to 2,460 s each on 16 vCPUs (AMD EPYC 9755, Intel Xeon).", "r²SCAN relaxation of a bicrystal and its third vector, in our DFT code, 4 runs (26 to 53 atoms): 27 to 125 s each on 16 vCPUs (AMD EPYC, AMD EPYC 9755, Intel Xeon)."]}